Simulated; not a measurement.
{"formula": "SrHgO2", "space_group": "R-3m", "property": "electronic permittivity and Born charges", "method": {"name": "HSE06 perturbation theory, with the ions held, on the structure from r²SCAN", "program": "dft", "known_error": "In our tests of HSE06 on 19 crystals without moments, the electronic permittivity was typically 2% from the measured one, and at worst 35% too low."}, "notes": ["The indices and the reflectance, at normal incidence, hold well below the gap and above the vibrations, and the polarisability is by Clausius and Mossotti's relation. A single permittivity is a mean over directions, and the single index and the reflectance follow from the mean electronic permittivity. The principal indices are listed lowest first, and the birefringence is their spread.", "Tensors have x along a and y in the plane of a and b, and a Born tensor is that of the atom at its site's listed position, with a row for each direction of the field.", "The structure's stability wasn't tested in HSE06.", "The values leave out spin–orbit coupling.", "The remaining notes are on the crystal's structure and ground state.", "A measured crystal that otherwise matches it is reported with a distortion to a lower symmetry, which the calculated one lacks.", "The gap in r²SCAN is typically 20 to 30% too narrow, by our tests."], "structure": {"cell": {"a": 3.833, "c": 19.06}, "sites": [["Sr", "3a", 0, 0, 0], ["Hg", "3b", 0, 0, 0.5], ["O", "6c", 0, 0, 0.3969]], "relaxed_in": "r²SCAN", "starting_structure": "a calculated one from the Materials Project"}, "values": {"electronic_permittivity": 3.34, "refractive_index": 1.83, "principal_refractive_indices": [1.737, 1.737, 1.998], "birefringence": 0.261, "reflectance_below_the_gap": 0.086, "electronic_polarisability_Å3_per_formula_unit": 8.46, "electronic_permittivity_tensor": [[3.02, 0, 0], [0, 3.02, 0], [0, 0, 3.99]], "born_charges_e": [{"site": "Sr", "mean": 2.57, "tensor": [[2.49, 0, 0], [0, 2.49, 0], [0, 0, 2.73]]}, {"site": "Hg", "mean": 1.13, "tensor": [[0.34, 0, 0], [0, 0.34, 0], [0, 0, 2.72]]}, {"site": "O", "mean": -1.85, "tensor": [[-1.42, 0, 0], [0, -1.42, 0], [0, 0, -2.72]]}]}, "ground_state": {"method": "r²SCAN", "program": "dft", "energy_above_hull_meV_per_atom": 0, "magnetic_order": "none"}, "run_times": {"this_property": ["HSE06 single point (4 atoms, 32 k-points): 5 s on 16 vCPUs (AMD EPYC).", "HSE06 DFPT permittivity and Born charges with their ground state (4 atoms, 32 k-points, further k-points of its own for the field's response): 19 s on 16 vCPUs (AMD EPYC).", "Together these used 6.4 vCPU-minutes."]}}